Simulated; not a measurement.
{"material": "amorphous Sn₀.₆Si₀.₄O₂ on GaN", "family": "amorphous insulators on GaN and silicon carbide", "design": {"channel": "GaN", "host": "Sn", "guest": "Si", "share": 0.4, "nitrogen": 0}, "what": "one periodic stack of amorphous Sn₀.₆Si₀.₄O₂ and GaN(0001), with two interfaces", "formula": "Ga120Sn24H18N120O89Si16", "method": "Quenched from the melt with the learned potential PET-MAD, and partly relaxed in r²SCAN with the channel's inner planes held. The barriers use this stack's line-up, HSE06 edges for the channel, and dielectric-dependent PBE0 edges for the vibrating glass. The channel is two mirrored halves, whose backs are capped with hydrogen and face each other across a gap.", "check_against_measurements": {"summary": "Barriers for holes were compared with 18 photoemission values from three groups, mostly of simple oxides on GaN. A change of insulator within one group's values was 0.63 eV off, against 1.03 eV for predicting no change, but among the metal oxides alone it was hardly better than predicting no change. Barriers for electrons failed the same check (1.6 eV off, no better than no change), and oxynitrides, the interface's own dipole and the other properties are unchecked.", "properties": {"barrier for holes": {"bar": "missed, with an error in a change of 0.63 eV, where 0.5 was allowed and predicting no change gives 1.03", "least_change_taken_as_resolved": "0.65 eV"}}, "failed": {"barrier for electrons": "an error in a change of 1.63 eV, against a bar of 0.50 and 1.60 for predicting no change"}}, "known_limit": "Against 12 measured cases on GaN and SiC, ten of this method's conduction edges were within about 0.8 eV, as often high as low. MgO's was about 3 eV too low, and that of an oxide of Al and Ti 1.5 eV too high. So a change in the barrier for electrons between insulators was no better than predicting none.", "caveats": ["By our own rule, a cell is partly crystallised if its cations' strongest Bragg peak is over half a perfect crystal's. Glassy ones have 0.15 to 0.4 of it, and some lie between.", "The hybrid's gaps of these glasses can miss those of real films by about 2 eV either way. Silica's is 9.9 eV against a measured 8.9 (Afanas'ev and Stesmans, 2000), and MgO's barriers on GaN are 2.3 eV for holes and 0.1 for electrons, against a measured 1.2 and 2.8 (Supardan and colleagues, 2019)."], "quench_ps": 14.4, "partly_crystallised": false, "strongest_bragg_peak_of_the_cations": 0.207, "barriers_ev": {"electrons": -0.238, "holes": 1.869}, "r2scan_gap_at_one_k_point_ev": 1.818, "largest_force_left_ev_angstrom": 0.131, "structure_from_learned_potential": {"lattice_angstrom": [[9.567, 5.524, 0.0], [-9.567, 5.524, 0.0], [0.0, 0.0, 48.604]], "sites_fractional": [["Ga", 0.0081, 0.508, 0.5802], ["Ga", 0.165, 0.832, 0.5751], ["Ga", 0.0035, 0.0026, 0.5804], ["Ga", 0.1733, 0.3385, 0.5766], ["Ga", 0.3352, 0.6718, 0.5749], ["Ga", 0.338, 0.171, 0.5781], ["Ga", 0.505, 0.5065, 0.576], ["Ga", 0.6652, 0.8392, 0.5755], ["Ga", 0.5069, 0.0039, 0.575], ["Ga", 0.6724, 0.3366, 0.5778], ["Ga", 0.8335, 0.6728, 0.5776], ["Ga", 0.8483, 0.177, 0.58], ["N", 0.167, 0.6677, 0.5627], ["N", 0.3357, 0.003, 0.5649], ["N", 0.1694, 0.1678, 0.5652], ["N", 0.3393, 0.5063, 0.5631], ["N", 0.501, 0.8379, 0.5616], ["N", 0.5042, 0.3372, 0.5641], ["N", 0.6698, 0.6727, 0.5636], ["N", 0.8383, 0.004, 0.5655], ["N", 0.6767, 0.1707, 0.5643], ["N", 0.8392, 0.507, 0.566], ["N", 0.9993, 0.8371, 0.5633], ["N", 0.0088, 0.3444, 0.5641], ["Ga", 0.1655, 0.6655, 0.5235], ["Ga", 0.3334, 0.0005, 0.524], ["Ga", 0.1663, 0.1659, 0.5246], ["Ga", 0.3339, 0.5006, 0.5235], ["Ga", 0.5, 0.8337, 0.5226], ["Ga", 0.5007, 0.3336, 0.5241], ["Ga", 0.6675, 0.6674, 0.5237], ["Ga", 0.8351, 0.0015, 0.5249], ["Ga", 0.6694, 0.1677, 0.5243], ["Ga", 0.8352, 0.5014, 0.525], ["Ga", 0.9991, 0.8341, 0.5239], ["Ga", 0.0008, 0.3352, 0.5245], ["N", 0.0, 0.5, 0.5107], ["N", 0.1667, 0.8333, 0.5107], ["N", 0.0, 0.0, 0.5107], ["N", 0.1667, 0.3333, 0.5107], ["N", 0.3333, 0.6667, 0.5107], ["N", 0.3333, 0.1667, 0.5107], ["N", 0.5, 0.5, 0.5107], ["N", 0.6667, 0.8333, 0.5107], ["N", 0.5, 0.0, 0.5107], ["N", 0.6667, 0.3333, 0.5107], ["N", 0.8333, 0.6667, 0.5107], ["N", 0.8333, 0.1667, 0.5107], ["Ga", 0.0, 0.5, 0.4704], ["Ga", 0.1667, 0.8333, 0.4704], ["Ga", 0.0, 0.0, 0.4704], ["Ga", 0.1667, 0.3333, 0.4704], ["Ga", 0.3333, 0.6667, 0.4704], ["Ga", 0.3333, 0.1667, 0.4704], ["Ga", 0.5, 0.5, 0.4704], ["Ga", 0.6667, 0.8333, 0.4704], ["Ga", 0.5, 0.0, 0.4704], ["Ga", 0.6667, 0.3333, 0.4704], ["Ga", 0.8333, 0.6667, 0.4704], ["Ga", 0.8333, 0.1667, 0.4704], ["N", 0.1667, 0.6667, 0.4572], ["N", 0.3333, 1.0, 0.4572], ["N", 0.1667, 0.1667, 0.4572], ["N", 0.3333, 0.5, 0.4572], ["N", 0.5, 0.8333, 0.4572], ["N", 0.5, 0.3333, 0.4572], ["N", 0.6667, 0.6667, 0.4572], ["N", 0.8333, 1.0, 0.4572], ["N", 0.6667, 0.1667, 0.4572], ["N", 0.8333, 0.5, 0.4572], ["N", 0.0, 0.8333, 0.4572], ["N", 1.0, 0.3333, 0.4572], ["Ga", 0.1667, 0.6667, 0.417], ["Ga", 0.3333, 1.0, 0.417], ["Ga", 0.1667, 0.1667, 0.417], ["Ga", 0.3333, 0.5, 0.417], ["Ga", 0.5, 0.8333, 0.417], ["Ga", 0.5, 0.3333, 0.417], ["Ga", 0.6667, 0.6667, 0.417], ["Ga", 0.8333, 1.0, 0.417], ["Ga", 0.6667, 0.1667, 0.417], ["Ga", 0.8333, 0.5, 0.417], ["Ga", 0.0, 0.8333, 0.417], ["Ga", 1.0, 0.3333, 0.417], ["N", 0.0, 0.5, 0.4038], ["N", 0.1667, 0.8333, 0.4038], ["N", 0.0, 0.0, 0.4038], ["N", 0.1667, 0.3333, 0.4038], ["N", 0.3333, 0.6667, 0.4038], ["N", 0.3333, 0.1667, 0.4038], ["N", 0.5, 0.5, 0.4038], ["N", 0.6667, 0.8333, 0.4038], ["N", 0.5, 0.0, 0.4038], ["N", 0.6667, 0.3333, 0.4038], ["N", 0.8333, 0.6667, 0.4038], ["N", 0.8333, 0.1667, 0.4038], ["Ga", 0.0, 0.5, 0.3635], ["Ga", 0.1667, 0.8333, 0.3635], ["Ga", 0.0, 0.0, 0.3635], ["Ga", 0.1667, 0.3333, 0.3635], ["Ga", 0.3333, 0.6667, 0.3635], ["Ga", 0.3333, 0.1667, 0.3635], ["Ga", 0.5, 0.5, 0.3635], ["Ga", 0.6667, 0.8333, 0.3635], ["Ga", 0.5, 0.0, 0.3635], ["Ga", 0.6667, 0.3333, 0.3635], ["Ga", 0.8333, 0.6667, 0.3635], ["Ga", 0.8333, 0.1667, 0.3635], ["N", 0.1667, 0.6667, 0.3504], ["N", 0.3333, 1.0, 0.3504], ["N", 0.1667, 0.1667, 0.3504], ["N", 0.3333, 0.5, 0.3504], ["N", 0.5, 0.8333, 0.3504], ["N", 0.5, 0.3333, 0.3504], ["N", 0.6667, 0.6667, 0.3504], ["N", 0.8333, 1.0, 0.3504], ["N", 0.6667, 0.1667, 0.3504], ["N", 0.8333, 0.5, 0.3504], ["N", 0.0, 0.8333, 0.3504], ["N", 1.0, 0.3333, 0.3504], ["H", 0.3333, 1.0, 0.3294], ["H", 0.1667, 0.1667, 0.3294], ["H", 0.3333, 0.5, 0.3294], ["H", 0.5, 0.8333, 0.3294], ["H", 0.6667, 0.6667, 0.3294], ["H", 0.6667, 0.1667, 0.3294], ["H", 0.8333, 0.5, 0.3294], ["H", 0.0, 0.8333, 0.3294], ["H", 1.0, 0.3333, 0.3294], ["Ga", 0.9964, 0.4983, 0.999], ["Ga", 0.1576, 0.8231, 0.0004], ["Ga", 0.9926, 0.9952, 0.0009], ["Ga", 0.1622, 0.328, 0.0017], ["Ga", 0.3311, 0.6654, 0.0006], ["Ga", 0.3292, 0.1617, 0.999], ["Ga", 0.497, 0.4971, 0.9996], ["Ga", 0.6598, 0.8293, 0.0026], ["Ga", 0.4974, 0.9959, 0.9995], ["Ga", 0.6602, 0.3287, 0.9983], ["Ga", 0.8283, 0.6679, 0.9973], ["Ga", 0.829, 0.1643, 0.0015], ["N", 0.1622, 0.6593, 0.014], ["N", 0.3283, 0.993, 0.0117], ["N", 0.1614, 0.1597, 0.0136], ["N", 0.3287, 0.4969, 0.013], ["N", 0.4955, 0.8326, 0.0144], ["N", 0.4952, 0.3285, 0.0131], ["N", 0.6618, 0.6618, 0.0137], ["N", 0.8297, 0.999, 0.0144], ["N", 0.6618, 0.1632, 0.013], ["N", 0.8278, 0.4997, 0.011], ["N", 0.9942, 0.8309, 0.0132], ["N", 0.9964, 0.3304, 0.0136], ["Ga", 0.166, 0.6651, 0.0535], ["Ga", 0.3327, 0.9991, 0.0526], ["Ga", 0.1662, 0.1653, 0.0534], ["Ga", 0.3334, 0.5001, 0.0532], ["Ga", 0.4994, 0.8336, 0.0539], ["Ga", 0.4997, 0.3329, 0.0528], ["Ga", 0.6665, 0.6653, 0.0533], ["Ga", 0.8334, 0.0002, 0.0539], ["Ga", 0.6658, 0.1664, 0.0532], ["Ga", 0.8324, 0.5005, 0.052], ["Ga", 0.9987, 0.8326, 0.0531], ["Ga", 0.9998, 0.3336, 0.0535], ["N", 0.0, 0.5, 0.0666], ["N", 0.1667, 0.8333, 0.0666], ["N", 0.0, 0.0, 0.0666], ["N", 0.1667, 0.3333, 0.0666], ["N", 0.3333, 0.6667, 0.0666], ["N", 0.3333, 0.1667, 0.0666], ["N", 0.5, 0.5, 0.0666], ["N", 0.6667, 0.8333, 0.0666], ["N", 0.5, 0.0, 0.0666], ["N", 0.6667, 0.3333, 0.0666], ["N", 0.8333, 0.6667, 0.0666], ["N", 0.8333, 0.1667, 0.0666], ["Ga", 0.0, 0.5, 0.1069], ["Ga", 0.1667, 0.8333, 0.1069], ["Ga", 0.0, 0.0, 0.1069], ["Ga", 0.1667, 0.3333, 0.1069], ["Ga", 0.3333, 0.6667, 0.1069], ["Ga", 0.3333, 0.1667, 0.1069], ["Ga", 0.5, 0.5, 0.1069], ["Ga", 0.6667, 0.8333, 0.1069], ["Ga", 0.5, 0.0, 0.1069], ["Ga", 0.6667, 0.3333, 0.1069], ["Ga", 0.8333, 0.6667, 0.1069], ["Ga", 0.8333, 0.1667, 0.1069], ["N", 0.1667, 0.6667, 0.12], ["N", 0.3333, 1.0, 0.12], ["N", 0.1667, 0.1667, 0.12], ["N", 0.3333, 0.5, 0.12], ["N", 0.5, 0.8333, 0.12], ["N", 0.5, 0.3333, 0.12], ["N", 0.6667, 0.6667, 0.12], ["N", 0.8333, 1.0, 0.12], ["N", 0.6667, 0.1667, 0.12], ["N", 0.8333, 0.5, 0.12], ["N", 0.0, 0.8333, 0.12], ["N", 1.0, 0.3333, 0.12], ["Ga", 0.1667, 0.6667, 0.1603], ["Ga", 0.3333, 1.0, 0.1603], ["Ga", 0.1667, 0.1667, 0.1603], ["Ga", 0.3333, 0.5, 0.1603], ["Ga", 0.5, 0.8333, 0.1603], ["Ga", 0.5, 0.3333, 0.1603], ["Ga", 0.6667, 0.6667, 0.1603], ["Ga", 0.8333, 1.0, 0.1603], ["Ga", 0.6667, 0.1667, 0.1603], ["Ga", 0.8333, 0.5, 0.1603], ["Ga", 0.0, 0.8333, 0.1603], ["Ga", 1.0, 0.3333, 0.1603], ["N", 0.0, 0.5, 0.1735], ["N", 0.1667, 0.8333, 0.1735], ["N", 0.0, 0.0, 0.1735], ["N", 0.1667, 0.3333, 0.1735], ["N", 0.3333, 0.6667, 0.1735], ["N", 0.3333, 0.1667, 0.1735], ["N", 0.5, 0.5, 0.1735], ["N", 0.6667, 0.8333, 0.1735], ["N", 0.5, 0.0, 0.1735], ["N", 0.6667, 0.3333, 0.1735], ["N", 0.8333, 0.6667, 0.1735], ["N", 0.8333, 0.1667, 0.1735], ["Ga", 0.0, 0.5, 0.2137], ["Ga", 0.1667, 0.8333, 0.2137], ["Ga", 0.0, 0.0, 0.2137], ["Ga", 0.1667, 0.3333, 0.2137], ["Ga", 0.3333, 0.6667, 0.2137], ["Ga", 0.3333, 0.1667, 0.2137], ["Ga", 0.5, 0.5, 0.2137], ["Ga", 0.6667, 0.8333, 0.2137], ["Ga", 0.5, 0.0, 0.2137], ["Ga", 0.6667, 0.3333, 0.2137], ["Ga", 0.8333, 0.6667, 0.2137], ["Ga", 0.8333, 0.1667, 0.2137], ["N", 0.1667, 0.6667, 0.2269], ["N", 0.3333, 1.0, 0.2269], ["N", 0.1667, 0.1667, 0.2269], ["N", 0.3333, 0.5, 0.2269], ["N", 0.5, 0.8333, 0.2269], ["N", 0.5, 0.3333, 0.2269], ["N", 0.6667, 0.6667, 0.2269], ["N", 0.8333, 1.0, 0.2269], ["N", 0.6667, 0.1667, 0.2269], ["N", 0.8333, 0.5, 0.2269], ["N", 0.0, 0.8333, 0.2269], ["N", 1.0, 0.3333, 0.2269], ["H", 0.3333, 1.0, 0.2479], ["H", 0.1667, 0.1667, 0.2479], ["H", 0.3333, 0.5, 0.2479], ["H", 0.5, 0.8333, 0.2479], ["H", 0.6667, 0.6667, 0.2479], ["H", 0.6667, 0.1667, 0.2479], ["H", 0.8333, 0.5, 0.2479], ["H", 0.0, 0.8333, 0.2479], ["H", 1.0, 0.3333, 0.2479], ["O", 0.16, 0.728, 0.8697], ["O", 0.0865, 0.3348, 0.715], ["Si", 0.4629, 0.8353, 0.6285], ["O", 0.386, 0.3687, 0.7124], ["Si", 0.7901, 0.83, 0.9504], ["Si", 0.6583, 0.9017, 0.9043], ["O", 0.5707, 0.19, 0.8972], ["O", 0.8642, 0.9684, 0.828], ["O", 0.8108, 0.8245, 0.712], ["O", 0.4903, 0.2934, 0.6624], ["Sn", 0.5792, 0.4382, 0.6939], ["Sn", 0.1153, 0.8416, 0.8455], ["O", 0.2226, 0.033, 0.7353], ["Sn", 0.981, 0.1618, 0.9421], ["Sn", 0.259, 0.4538, 0.6945], ["O", 0.1497, 0.2286, 0.8519], ["Sn", 0.7784, 0.5087, 0.8219], ["O", 0.0913, 0.7468, 0.9669], ["O", 0.425, 0.634, 0.7741], ["Sn", 0.3396, 0.3231, 0.9442], ["O", 0.5089, 0.9144, 0.804], ["O", 0.3961, 0.6333, 0.7099], ["Sn", 0.6414, 0.6984, 0.6398], ["O", 0.2654, 0.8344, 0.7608], ["O", 0.6642, 0.8355, 0.9656], ["Sn", 0.3383, 0.7335, 0.7925], ["O", 0.9877, 0.2949, 0.8054], ["O", 0.6085, 0.8202, 0.6119], ["O", 0.7686, 0.8571, 0.9178], ["Si", 0.4641, 0.3053, 0.7949], ["Si", 0.9942, 0.8193, 0.6277], ["O", 0.2975, 0.0748, 0.905], ["O", 0.9498, 0.2614, 0.8711], ["Sn", 0.1538, 0.3373, 0.8867], ["O", 0.9215, 0.7295, 0.8297], ["O", 0.9407, 0.9798, 0.9613], ["O", 0.9775, 0.7289, 0.727], ["Si", 0.9734, 0.4474, 0.9309], ["O", 0.0464, 0.3503, 0.9215], ["O", 0.3882, 0.2147, 0.8607], ["O", 0.0756, 0.1159, 0.9114], ["Si", 0.1188, 0.7614, 0.9345], ["O", 0.6803, 0.5802, 0.7342], ["Sn", 0.5363, 0.1759, 0.6361], ["O", 0.713, 0.1266, 0.8454], ["O", 0.735, 0.8254, 0.7711], ["O", 0.0378, 0.5102, 0.6186], ["O", 0.7, 0.6157, 0.8015], ["O", 0.6079, 0.1091, 0.6649], ["O", 0.3506, 0.8546, 0.6518], ["O", 0.8096, 0.2262, 0.7181], ["O", 0.6266, 0.2885, 0.9616], ["O", 0.2175, 0.8235, 0.8126], ["O", 0.5228, 0.521, 0.6143], ["Sn", 0.5922, 0.6267, 0.7665], ["Sn", 0.527, 0.922, 0.8443], ["Si", 0.4166, 0.1149, 0.8815], ["O", 0.2218, 0.3638, 0.6135], ["O", 0.9132, 0.0797, 0.6945], ["O", 0.2849, 0.8356, 0.9281], ["Sn", 0.3857, 0.2244, 0.7377], ["O", 0.7848, 0.8581, 0.6608], ["Si", 0.1262, 0.9988, 0.9033], ["O", 0.5056, 0.7673, 0.655], ["O", 0.5147, 0.9963, 0.6139], ["O", 0.027, 0.91, 0.778], ["O", 0.683, 0.3231, 0.6145], ["O", 0.7838, 0.4413, 0.8595], ["Si", 0.7847, 0.9221, 0.691], ["O", 0.5612, 0.2644, 0.7173], ["O", 0.2336, 0.5373, 0.8808], ["Sn", 0.858, 0.831, 0.8008], ["O", 0.3913, 0.1507, 0.7779], ["O", 0.9338, 0.301, 0.6697], ["O", 0.6408, 0.9285, 0.6994], ["O", 0.042, 0.6054, 0.9203], ["Si", 0.036, 0.4619, 0.8056], ["O", 0.323, 0.366, 0.9064], ["Sn", 0.4195, 0.7996, 0.6899], ["O", 0.5083, 0.8225, 0.9193], ["Sn", 0.2172, 0.9571, 0.7846], ["O", 0.8277, 0.7091, 0.6169], ["O", 0.2173, 0.3141, 0.6642], ["O", 0.3318, 0.7129, 0.6112], ["Sn", 0.1853, 0.8401, 0.7236], ["O", 0.4829, 0.4872, 0.9624], ["O", 0.5075, 0.9842, 0.9594], ["Si", 0.2107, 0.6248, 0.857], ["O", 0.3448, 0.3041, 0.8144], ["O", 0.1045, 0.7806, 0.6109], ["O", 0.2036, 0.7276, 0.6947], ["O", 0.1549, 0.2909, 0.9637], ["O", 0.6007, 0.3343, 0.8107], ["O", 0.7311, 0.0731, 0.9113], ["Sn", 0.9153, 0.1583, 0.8349], ["O", 0.0282, 0.7737, 0.6573], ["Sn", 0.7655, 0.2728, 0.8761], ["Sn", 0.1501, 0.6862, 0.6469], ["O", 0.347, 0.6988, 0.9639], ["O", 0.9033, 0.4798, 0.7983], ["O", 0.4264, 0.9583, 0.7127], ["O", 0.4772, 0.3953, 0.7669], ["O", 0.1972, 0.039, 0.8244], ["O", 0.4082, 0.9886, 0.8631], ["O", 0.7773, 0.5811, 0.6886], ["O", 0.3716, 0.1907, 0.6164], ["O", 0.0619, 0.8618, 0.9225], ["Sn", 0.619, 0.1157, 0.7048], ["O", 0.8199, 0.1567, 0.9623], ["O", 0.078, 0.9536, 0.8722], ["O", 0.3565, 0.7131, 0.8389], ["O", 0.3116, 0.1519, 0.9615], ["O", 0.8178, 0.3481, 0.9163], ["O", 0.9649, 0.441, 0.9634], ["Sn", 0.0595, 0.3509, 0.6378], ["O", 0.0298, 0.9719, 0.617], ["O", 0.0869, 0.5147, 0.8371], ["O", 0.8129, 0.7052, 0.9606], ["O", 0.1641, 0.5552, 0.7857], ["O", 0.9246, 0.1945, 0.6138], ["O", 0.5149, 0.5362, 0.6662], ["Si", 0.8249, 0.6872, 0.7156], ["Sn", 0.3768, 0.3598, 0.6384], ["Si", 0.4106, 0.8272, 0.9432], ["O", 0.1925, 0.5363, 0.661], ["Si", 0.9387, 0.2373, 0.6992], ["O", 0.6315, 0.8746, 0.8719], ["Sn", 0.6634, 0.1686, 0.9386], ["Si", 0.2666, 0.1936, 0.8391]]}, "structure_after_r2scan": {"lattice_angstrom": [[9.567, 5.524, 0.0], [-9.567, 5.524, 0.0], [0.0, 0.0, 48.604]], "sites_fractional": [["Ga", 0.0078, 0.5063, 0.5797], ["Ga", 0.1651, 0.8312, 0.5747], ["Ga", 0.0042, 0.0013, 0.5803], ["Ga", 0.1738, 0.3377, 0.5766], ["Ga", 0.335, 0.671, 0.5748], ["Ga", 0.3381, 0.1699, 0.5779], ["Ga", 0.505, 0.5053, 0.5759], ["Ga", 0.6655, 0.8383, 0.5753], ["Ga", 0.507, 0.003, 0.575], ["Ga", 0.6725, 0.3356, 0.5778], ["Ga", 0.8337, 0.6718, 0.5774], ["Ga", 0.8484, 0.1755, 0.5798], ["N", 0.1671, 0.6669, 0.5626], ["N", 0.336, 0.0022, 0.5649], ["N", 0.1698, 0.167, 0.5652], ["N", 0.3394, 0.5056, 0.5633], ["N", 0.5011, 0.8371, 0.5616], ["N", 0.5045, 0.3365, 0.5641], ["N", 0.6699, 0.6718, 0.5637], ["N", 0.8388, 0.003, 0.5655], ["N", 0.6767, 0.1699, 0.5644], ["N", 0.8391, 0.506, 0.5659], ["N", 0.9994, 0.8359, 0.5633], ["N", 0.0091, 0.3429, 0.5641], ["Ga", 0.1656, 0.6655, 0.5233], ["Ga", 0.3336, 0.0005, 0.5239], ["Ga", 0.1664, 0.1659, 0.5245], ["Ga", 0.3339, 0.5005, 0.5235], ["Ga", 0.5, 0.8337, 0.5226], ["Ga", 0.5007, 0.3336, 0.524], ["Ga", 0.6674, 0.6674, 0.5236], ["Ga", 0.8352, 0.0014, 0.5248], ["Ga", 0.6693, 0.1676, 0.5242], ["Ga", 0.835, 0.5013, 0.5248], ["Ga", 0.999, 0.834, 0.5238], ["Ga", 0.0009, 0.3351, 0.5243], ["N", 0.0, 0.5, 0.5107], ["N", 0.1667, 0.8333, 0.5107], ["N", 0.0, 0.0, 0.5107], ["N", 0.1667, 0.3333, 0.5107], ["N", 0.3333, 0.6667, 0.5107], ["N", 0.3333, 0.1667, 0.5107], ["N", 0.5, 0.5, 0.5107], ["N", 0.6667, 0.8333, 0.5107], ["N", 0.5, 0.0, 0.5107], ["N", 0.6667, 0.3333, 0.5107], ["N", 0.8333, 0.6667, 0.5107], ["N", 0.8333, 0.1667, 0.5107], ["Ga", 0.0, 0.5, 0.4704], ["Ga", 0.1667, 0.8333, 0.4704], ["Ga", 0.0, 0.0, 0.4704], ["Ga", 0.1667, 0.3333, 0.4704], ["Ga", 0.3333, 0.6667, 0.4704], ["Ga", 0.3333, 0.1667, 0.4704], ["Ga", 0.5, 0.5, 0.4704], ["Ga", 0.6667, 0.8333, 0.4704], ["Ga", 0.5, 0.0, 0.4704], ["Ga", 0.6667, 0.3333, 0.4704], ["Ga", 0.8333, 0.6667, 0.4704], ["Ga", 0.8333, 0.1667, 0.4704], ["N", 0.1667, 0.6667, 0.4572], ["N", 0.3333, 1.0, 0.4572], ["N", 0.1667, 0.1667, 0.4572], ["N", 0.3333, 0.5, 0.4572], ["N", 0.5, 0.8333, 0.4572], ["N", 0.5, 0.3333, 0.4572], ["N", 0.6667, 0.6667, 0.4572], ["N", 0.8333, 1.0, 0.4572], ["N", 0.6667, 0.1667, 0.4572], ["N", 0.8333, 0.5, 0.4572], ["N", 0.0, 0.8333, 0.4572], ["N", 1.0, 0.3333, 0.4572], ["Ga", 0.1667, 0.6667, 0.417], ["Ga", 0.3333, 1.0, 0.417], ["Ga", 0.1667, 0.1667, 0.417], ["Ga", 0.3333, 0.5, 0.417], ["Ga", 0.5, 0.8333, 0.417], ["Ga", 0.5, 0.3333, 0.417], ["Ga", 0.6667, 0.6667, 0.417], ["Ga", 0.8333, 1.0, 0.417], ["Ga", 0.6667, 0.1667, 0.417], ["Ga", 0.8333, 0.5, 0.417], ["Ga", 0.0, 0.8333, 0.417], ["Ga", 1.0, 0.3333, 0.417], ["N", 0.0, 0.5, 0.4038], ["N", 0.1667, 0.8333, 0.4038], ["N", 0.0, 0.0, 0.4038], ["N", 0.1667, 0.3333, 0.4038], ["N", 0.3333, 0.6667, 0.4038], ["N", 0.3333, 0.1667, 0.4038], ["N", 0.5, 0.5, 0.4038], ["N", 0.6667, 0.8333, 0.4038], ["N", 0.5, 0.0, 0.4038], ["N", 0.6667, 0.3333, 0.4038], ["N", 0.8333, 0.6667, 0.4038], ["N", 0.8333, 0.1667, 0.4038], ["Ga", 0.0, 0.5, 0.3635], ["Ga", 0.1667, 0.8333, 0.3635], ["Ga", 0.0, 0.0, 0.3635], ["Ga", 0.1667, 0.3333, 0.3635], ["Ga", 0.3333, 0.6667, 0.3635], ["Ga", 0.3333, 0.1667, 0.3635], ["Ga", 0.5, 0.5, 0.3635], ["Ga", 0.6667, 0.8333, 0.3635], ["Ga", 0.5, 0.0, 0.3635], ["Ga", 0.6667, 0.3333, 0.3635], ["Ga", 0.8333, 0.6667, 0.3635], ["Ga", 0.8333, 0.1667, 0.3635], ["N", 0.1667, 0.6667, 0.3504], ["N", 0.3333, 1.0, 0.3504], ["N", 0.1667, 0.1667, 0.3504], ["N", 0.3333, 0.5, 0.3504], ["N", 0.5, 0.8333, 0.3504], ["N", 0.5, 0.3333, 0.3504], ["N", 0.6667, 0.6667, 0.3504], ["N", 0.8333, 1.0, 0.3504], ["N", 0.6667, 0.1667, 0.3504], ["N", 0.8333, 0.5, 0.3504], ["N", 0.0, 0.8333, 0.3504], ["N", 1.0, 0.3333, 0.3504], ["H", 0.3333, 1.0, 0.3294], ["H", 0.1667, 0.1667, 0.3294], ["H", 0.3333, 0.5, 0.3294], ["H", 0.5, 0.8333, 0.3294], ["H", 0.6667, 0.6667, 0.3294], ["H", 0.6667, 0.1667, 0.3294], ["H", 0.8333, 0.5, 0.3294], ["H", 0.0, 0.8333, 0.3294], ["H", 1.0, 0.3333, 0.3294], ["Ga", 0.9965, 0.4981, 0.9993], ["Ga", 0.1578, 0.8231, 0.0006], ["Ga", 0.9935, 0.9956, 0.0012], ["Ga", 0.1625, 0.3285, 0.0019], ["Ga", 0.3314, 0.6662, 0.0006], ["Ga", 0.3296, 0.1614, 0.9993], ["Ga", 0.4976, 0.4978, 0.9999], ["Ga", 0.6607, 0.8297, 0.0026], ["Ga", 0.4975, 0.9959, 0.9998], ["Ga", 0.6603, 0.329, 0.9985], ["Ga", 0.8287, 0.6682, 0.9974], ["Ga", 0.8293, 0.1644, 0.0017], ["N", 0.1625, 0.6595, 0.014], ["N", 0.3287, 0.993, 0.0117], ["N", 0.1619, 0.1601, 0.0136], ["N", 0.3291, 0.4976, 0.013], ["N", 0.4964, 0.8329, 0.0143], ["N", 0.4956, 0.3288, 0.0131], ["N", 0.6626, 0.6625, 0.0138], ["N", 0.8305, 0.9993, 0.0144], ["N", 0.6621, 0.1633, 0.0129], ["N", 0.8283, 0.5, 0.0111], ["N", 0.9946, 0.8311, 0.0132], ["N", 0.9966, 0.3305, 0.0136], ["Ga", 0.1661, 0.6651, 0.0535], ["Ga", 0.3327, 0.9991, 0.0528], ["Ga", 0.1662, 0.1654, 0.0536], ["Ga", 0.3334, 0.5002, 0.0533], ["Ga", 0.4994, 0.8336, 0.0539], ["Ga", 0.4997, 0.333, 0.053], ["Ga", 0.6665, 0.6654, 0.0534], ["Ga", 0.8334, 0.0002, 0.054], ["Ga", 0.6658, 0.1664, 0.0533], ["Ga", 0.8324, 0.5006, 0.0522], ["Ga", 0.9986, 0.8326, 0.0533], ["Ga", 0.9999, 0.3336, 0.0536], ["N", 0.0, 0.5, 0.0666], ["N", 0.1667, 0.8333, 0.0666], ["N", 0.0, 0.0, 0.0666], ["N", 0.1667, 0.3333, 0.0666], ["N", 0.3333, 0.6667, 0.0666], ["N", 0.3333, 0.1667, 0.0666], ["N", 0.5, 0.5, 0.0666], ["N", 0.6667, 0.8333, 0.0666], ["N", 0.5, 0.0, 0.0666], ["N", 0.6667, 0.3333, 0.0666], ["N", 0.8333, 0.6667, 0.0666], ["N", 0.8333, 0.1667, 0.0666], ["Ga", 0.0, 0.5, 0.1069], ["Ga", 0.1667, 0.8333, 0.1069], ["Ga", 0.0, 0.0, 0.1069], ["Ga", 0.1667, 0.3333, 0.1069], ["Ga", 0.3333, 0.6667, 0.1069], ["Ga", 0.3333, 0.1667, 0.1069], ["Ga", 0.5, 0.5, 0.1069], ["Ga", 0.6667, 0.8333, 0.1069], ["Ga", 0.5, 0.0, 0.1069], ["Ga", 0.6667, 0.3333, 0.1069], ["Ga", 0.8333, 0.6667, 0.1069], ["Ga", 0.8333, 0.1667, 0.1069], ["N", 0.1667, 0.6667, 0.12], ["N", 0.3333, 1.0, 0.12], ["N", 0.1667, 0.1667, 0.12], ["N", 0.3333, 0.5, 0.12], ["N", 0.5, 0.8333, 0.12], ["N", 0.5, 0.3333, 0.12], ["N", 0.6667, 0.6667, 0.12], ["N", 0.8333, 1.0, 0.12], ["N", 0.6667, 0.1667, 0.12], ["N", 0.8333, 0.5, 0.12], ["N", 0.0, 0.8333, 0.12], ["N", 1.0, 0.3333, 0.12], ["Ga", 0.1667, 0.6667, 0.1603], ["Ga", 0.3333, 1.0, 0.1603], ["Ga", 0.1667, 0.1667, 0.1603], ["Ga", 0.3333, 0.5, 0.1603], ["Ga", 0.5, 0.8333, 0.1603], ["Ga", 0.5, 0.3333, 0.1603], ["Ga", 0.6667, 0.6667, 0.1603], ["Ga", 0.8333, 1.0, 0.1603], ["Ga", 0.6667, 0.1667, 0.1603], ["Ga", 0.8333, 0.5, 0.1603], ["Ga", 0.0, 0.8333, 0.1603], ["Ga", 1.0, 0.3333, 0.1603], ["N", 0.0, 0.5, 0.1735], ["N", 0.1667, 0.8333, 0.1735], ["N", 0.0, 0.0, 0.1735], ["N", 0.1667, 0.3333, 0.1735], ["N", 0.3333, 0.6667, 0.1735], ["N", 0.3333, 0.1667, 0.1735], ["N", 0.5, 0.5, 0.1735], ["N", 0.6667, 0.8333, 0.1735], ["N", 0.5, 0.0, 0.1735], ["N", 0.6667, 0.3333, 0.1735], ["N", 0.8333, 0.6667, 0.1735], ["N", 0.8333, 0.1667, 0.1735], ["Ga", 0.0, 0.5, 0.2137], ["Ga", 0.1667, 0.8333, 0.2137], ["Ga", 0.0, 0.0, 0.2137], ["Ga", 0.1667, 0.3333, 0.2137], ["Ga", 0.3333, 0.6667, 0.2137], ["Ga", 0.3333, 0.1667, 0.2137], ["Ga", 0.5, 0.5, 0.2137], ["Ga", 0.6667, 0.8333, 0.2137], ["Ga", 0.5, 0.0, 0.2137], ["Ga", 0.6667, 0.3333, 0.2137], ["Ga", 0.8333, 0.6667, 0.2137], ["Ga", 0.8333, 0.1667, 0.2137], ["N", 0.1667, 0.6667, 0.2269], ["N", 0.3333, 1.0, 0.2269], ["N", 0.1667, 0.1667, 0.2269], ["N", 0.3333, 0.5, 0.2269], ["N", 0.5, 0.8333, 0.2269], ["N", 0.5, 0.3333, 0.2269], ["N", 0.6667, 0.6667, 0.2269], ["N", 0.8333, 1.0, 0.2269], ["N", 0.6667, 0.1667, 0.2269], ["N", 0.8333, 0.5, 0.2269], ["N", 0.0, 0.8333, 0.2269], ["N", 1.0, 0.3333, 0.2269], ["H", 0.3333, 1.0, 0.2479], ["H", 0.1667, 0.1667, 0.2479], ["H", 0.3333, 0.5, 0.2479], ["H", 0.5, 0.8333, 0.2479], ["H", 0.6667, 0.6667, 0.2479], ["H", 0.6667, 0.1667, 0.2479], ["H", 0.8333, 0.5, 0.2479], ["H", 0.0, 0.8333, 0.2479], ["H", 1.0, 0.3333, 0.2479], ["O", 0.1636, 0.7266, 0.8697], ["O", 0.0885, 0.332, 0.715], ["Si", 0.4634, 0.8336, 0.6284], ["O", 0.3908, 0.3677, 0.7129], ["Si", 0.792, 0.8311, 0.9504], ["Si", 0.6618, 0.9044, 0.9044], ["O", 0.5729, 0.1885, 0.8975], ["O", 0.8706, 0.9724, 0.8283], ["O", 0.8119, 0.8219, 0.7118], ["O", 0.4917, 0.2915, 0.6624], ["Sn", 0.5813, 0.4351, 0.6936], ["Sn", 0.1259, 0.8458, 0.8458], ["O", 0.232, 0.035, 0.7368], ["Sn", 0.9817, 0.1626, 0.9422], ["Sn", 0.26, 0.4519, 0.6946], ["O", 0.1558, 0.2318, 0.8519], ["Sn", 0.7868, 0.5124, 0.8227], ["O", 0.0962, 0.7505, 0.9667], ["O", 0.4349, 0.6389, 0.7754], ["Sn", 0.3419, 0.3242, 0.9448], ["O", 0.5131, 0.9168, 0.8044], ["O", 0.3975, 0.631, 0.7099], ["Sn", 0.6415, 0.6969, 0.6396], ["O", 0.2724, 0.8351, 0.7612], ["O", 0.6661, 0.8369, 0.9655], ["Sn", 0.3428, 0.7352, 0.7928], ["O", 0.9904, 0.2951, 0.8052], ["O", 0.6075, 0.8176, 0.6117], ["O", 0.7704, 0.858, 0.9178], ["Si", 0.4724, 0.3088, 0.7957], ["Si", 0.9946, 0.8171, 0.6276], ["O", 0.2994, 0.0774, 0.9053], ["O", 0.9523, 0.261, 0.8712], ["Sn", 0.156, 0.3356, 0.887], ["O", 0.9309, 0.7326, 0.8303], ["O", 0.9421, 0.9808, 0.9612], ["O", 0.9845, 0.7343, 0.7271], ["Si", 0.9762, 0.4494, 0.9311], ["O", 0.0477, 0.351, 0.9214], ["O", 0.3937, 0.218, 0.8613], ["O", 0.0743, 0.115, 0.9111], ["Si", 0.1222, 0.7633, 0.9343], ["O", 0.6885, 0.584, 0.7357], ["Sn", 0.5364, 0.1735, 0.636], ["O", 0.7142, 0.1281, 0.8455], ["O", 0.7432, 0.8306, 0.7724], ["O", 0.0375, 0.5081, 0.6183], ["O", 0.7074, 0.6192, 0.8027], ["O", 0.6082, 0.1082, 0.6651], ["O", 0.3506, 0.8523, 0.6519], ["O", 0.8118, 0.2229, 0.7183], ["O", 0.6292, 0.2911, 0.9616], ["O", 0.2236, 0.8262, 0.8125], ["O", 0.5212, 0.5194, 0.6143], ["Sn", 0.6016, 0.6309, 0.7676], ["Sn", 0.5281, 0.9236, 0.8446], ["Si", 0.419, 0.1164, 0.882], ["O", 0.2194, 0.3594, 0.6138], ["O", 0.9144, 0.0771, 0.6944], ["O", 0.2879, 0.8371, 0.9275], ["Sn", 0.3943, 0.2282, 0.7387], ["O", 0.7861, 0.8555, 0.6606], ["Si", 0.1282, 0.0004, 0.9034], ["O", 0.5052, 0.7645, 0.6548], ["O", 0.5139, 0.9941, 0.614], ["O", 0.0337, 0.9131, 0.7787], ["O", 0.682, 0.3218, 0.6146], ["O", 0.7914, 0.4412, 0.8598], ["Si", 0.7863, 0.9196, 0.6908], ["O", 0.5649, 0.2628, 0.7174], ["O", 0.2375, 0.5354, 0.8806], ["Sn", 0.8662, 0.8343, 0.8018], ["O", 0.4003, 0.1541, 0.7788], ["O", 0.935, 0.2987, 0.6699], ["O", 0.6422, 0.9253, 0.6992], ["O", 0.0449, 0.607, 0.9203], ["Si", 0.041, 0.4629, 0.8055], ["O", 0.3238, 0.3634, 0.9068], ["Sn", 0.4211, 0.7974, 0.6897], ["O", 0.5117, 0.8259, 0.9193], ["Sn", 0.2247, 0.9608, 0.7846], ["O", 0.8278, 0.7069, 0.6169], ["O", 0.2213, 0.3122, 0.6647], ["O", 0.3309, 0.7112, 0.6113], ["Sn", 0.1931, 0.8415, 0.724], ["O", 0.4844, 0.4894, 0.9626], ["O", 0.5086, 0.9859, 0.9594], ["Si", 0.2148, 0.6237, 0.8571], ["O", 0.3532, 0.3089, 0.8149], ["O", 0.1066, 0.7805, 0.6107], ["O", 0.2067, 0.7259, 0.6953], ["O", 0.1554, 0.2908, 0.9637], ["O", 0.609, 0.3385, 0.8116], ["O", 0.7352, 0.0761, 0.9112], ["Sn", 0.9165, 0.1605, 0.8349], ["O", 0.0299, 0.7698, 0.657], ["Sn", 0.7687, 0.2717, 0.8769], ["Sn", 0.1525, 0.6843, 0.6456], ["O", 0.3491, 0.7011, 0.9638], ["O", 0.9092, 0.4831, 0.7985], ["O", 0.4287, 0.957, 0.7126], ["O", 0.4847, 0.398, 0.7677], ["O", 0.2067, 0.0435, 0.8246], ["O", 0.4074, 0.9891, 0.8633], ["O", 0.7801, 0.5763, 0.6899], ["O", 0.3712, 0.1888, 0.6164], ["O", 0.064, 0.8626, 0.9222], ["Sn", 0.6221, 0.1126, 0.7049], ["O", 0.821, 0.158, 0.9624], ["O", 0.0841, 0.9557, 0.8721], ["O", 0.3606, 0.7137, 0.8391], ["O", 0.3141, 0.1528, 0.9617], ["O", 0.8204, 0.3502, 0.9166], ["O", 0.9682, 0.4428, 0.9635], ["Sn", 0.0576, 0.3488, 0.6376], ["O", 0.0294, 0.9694, 0.6169], ["O", 0.0917, 0.5142, 0.8371], ["O", 0.8141, 0.706, 0.9606], ["O", 0.1697, 0.5565, 0.7856], ["O", 0.9207, 0.1934, 0.6141], ["O", 0.5193, 0.5355, 0.6664], ["Si", 0.829, 0.6867, 0.7162], ["Sn", 0.3771, 0.3574, 0.6382], ["Si", 0.4133, 0.8296, 0.9432], ["O", 0.1924, 0.534, 0.6609], ["Si", 0.9405, 0.2346, 0.6994], ["O", 0.6341, 0.8775, 0.8719], ["Sn", 0.6654, 0.17, 0.9391], ["Si", 0.2733, 0.1975, 0.8395]]}, "definitions": "The barrier for holes is the channel's valence edge less the insulator's, and that for electrons is the insulator's conduction edge less the channel's. By our own rule, the glass's valence edge passes over one filled level for every 20 anions, which in oxides usually puts it 0.2 to 0.7 eV under the highest, and with nitrogen can put it further. Its conduction edge passes over up to as many empty levels that are spread over fewer than ten atoms.", "run_times": ["r²SCAN and HSE06 on the channel's crystal (4 atoms): 11 s on 16 vCPUs (Intel Xeon).", "melt, quench and vibrations of the glass with PET-MAD, 6 runs (111 atoms): 2,092 to 2,720 s each on 4 vCPUs (AMD EPYC).", "r²SCAN relaxation of the glass in the DFT code, 6 runs (111 atoms): 182 to 500 s each on 16 vCPUs (AMD EPYC, Intel Xeon).", "levels of the glass in the DFT code, once with HSE06 and twice with dielectric-dependent PBE0, 6 runs (111 atoms): 338 to 710 s each on 16 vCPUs (AMD EPYC, Intel Xeon).", "melt and quench of the insulator on the channel with PET-MAD, 10 runs (297 atoms): 666 to 2,923 s each on 16 vCPUs (AMD EPYC, Intel Xeon).", "r²SCAN relaxation of the stack in the DFT code, 10 runs (387 atoms): 395 to 970 s each on 16 vCPUs (AMD EPYC, Intel Xeon)."]}